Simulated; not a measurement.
{"formula": "Ti3NbGe2C2", "space_group": "P3m1", "property": "electric field gradients and quadrupole couplings", "method": {"name": "r²SCAN", "program": "dft", "known_error": "In our tests on 74 crystals, 83 quadrupole couplings of various elements lay typically 10% from the measured ones, and within 25% four times in five, though small ones can be far off."}, "notes": ["The gradients are for atoms at rest. Vzz is the tensor's principal value of largest size. A coupling is the size of eQVzz/h, for the isotope's tabulated quadrupole moment Q (Stone, IAEA, INDC(NDS)-0833, 2021). A site's number counts its element's sites in the structure's order."], "structure": {"cell": {"a": 3.103, "c": 12.978}, "sites": [["Ti", "1a", 0, 0, 0], ["Ti", "1a", 0, 0, 0.3172], ["Ti", "1b", "1/3", "2/3", 0.4944], ["Nb", "1b", "1/3", "2/3", 0.8151], ["Ge", "1a", 0, 0, 0.6521], ["Ge", "1b", "1/3", "2/3", 0.1586], ["C", "1c", "2/3", "1/3", 0.4055], ["C", "1c", "2/3", "1/3", 0.9134]], "relaxed_in": "r²SCAN", "starting_structure": "a calculated one, made by putting other elements into a structure from the Materials Project or the Crystallography Open Database and relaxing it with the learned potential PET-OMat"}, "values": {"sites": {"Ti1": {"Vzz_1e21_V_per_m2": 1.0, "asymmetry": 0.0, "isotope": "49Ti", "quadrupole_coupling_size_MHz": 5.95, "highest_NQR_line_MHz": 1.28}, "Ti2": {"Vzz_1e21_V_per_m2": 1.1, "asymmetry": 0.0, "isotope": "49Ti", "quadrupole_coupling_size_MHz": 6.56, "highest_NQR_line_MHz": 1.41}, "Ti3": {"Vzz_1e21_V_per_m2": 1.37, "asymmetry": 0.0, "isotope": "49Ti", "quadrupole_coupling_size_MHz": 8.15, "highest_NQR_line_MHz": 1.75}, "Nb": {"Vzz_1e21_V_per_m2": 1.04, "asymmetry": 0.0, "Vzz_axis": "along c", "isotope": "93Nb", "quadrupole_coupling_size_MHz": 8.08, "highest_NQR_line_MHz": 1.35}, "Ge1": {"Vzz_1e21_V_per_m2": -19.8, "asymmetry": 0.0, "isotope": "73Ge", "quadrupole_coupling_size_MHz": 94.0, "highest_NQR_line_MHz": 15.7}, "Ge2": {"Vzz_1e21_V_per_m2": -20.7, "asymmetry": 0.0, "isotope": "73Ge", "quadrupole_coupling_size_MHz": 98.1, "highest_NQR_line_MHz": 16.4}, "C1": {"Vzz_1e21_V_per_m2": 0.12, "asymmetry": 0.0}, "C2": {"Vzz_1e21_V_per_m2": 0.12, "asymmetry": 0.0}}}, "ground_state": {"method": "r²SCAN", "program": "dft", "energy_above_hull_meV_per_atom": 19, "magnetic_order": "none"}, "notes_on_the_results": {"notes": ["By Löwdin's projections, Nb's d orbitals hold 4.18 electrons, and dxy + dx²−y² − (dxz + dyz)/2 − dz² is −0.04, with z along the axis of Vzz. These counts move charge from anions to cations, so they compare only between sites with like neighbours, and to about 0.03 electron. A positive imbalance makes Vzz more positive, but uneven p orbitals, which aren't counted, often outweigh it.", "At Ti1, Ti2, Ti3, Ge1, Ge2, C1 and C2, a coarser mesh of k-points may change the gradient by up to a quarter, or by 0.04 × 10²¹ V/m² where it is small."]}, "run_times": {"this_property": ["r²SCAN single point with electric field gradients, 2 runs (8 atoms): 12 s (2,000 k-points) and 23 s (4,500 k-points) on 16 vCPUs (AMD EPYC).", "r²SCAN single point (8 atoms, 972 k-points): 31 s on 4 vCPUs (AMD EPYC).", "Together these used 11 vCPU-minutes."]}}